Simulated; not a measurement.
{"formula": "ZnInGaO4", "space_group": "Cmcm", "property": "point defect", "of": {"defect": "Sm on In's site"}, "method": {"name": "r²SCAN supercell at one k-point, searched from several starting structures in PBEsol, relaxed in VASP, given its energies by single points in our DFT code, corrected for its size, and set against HSE06's band edges, with the 4f electrons of Sm held in the core, as many as Sm³⁺ has", "program": "VASP 6.6.1 for the supercells' structures, with our DFT code for their energies, our DFT code for the band edges and the permittivity, and pydefect 0.10.1 for the correction", "known_error": "This sort of defect wasn't checked systematically, but donors' levels deeper than 0.1 eV were 0.4 eV from measured ones on average, and anion vacancies' 0.6 eV; any level at which the 4f shell of Sm gains or loses an electron is missing, and so is any charge that needs one; formation energies were 0.5 eV off for Schottky and Frenkel pairs, nearly all in halides, and a like calculation of neutral oxygen vacancies was 0.8 eV off. All those tests but the oxygen vacancies' had VASP's energies for the supercells, and not our DFT code's. The cells weren't relaxed again in our DFT code, which would usually change the energies only slightly."}, "notes": ["Charges from +2 to −2 were calculated, in a supercell of 84 atoms whose images lie 9.8 Å apart. There, at one mean-value k-point, away from Γ, VASP relaxed 15 defect structures with PBEsol, and then, with r²SCAN, the best at each charge that the defect held. A relaxation stops, often at its first step in the second functional, once it is predicted to gain under 4 meV more in the first or 8 meV in the second, and that gain is counted. One that runs out of steps may have up to 50 meV left. The size correction (after Kumagai and Oba) uses a static permittivity of 9 to 23 by axis.", "The 4f electrons of Sm are held in the core, so any band edge, level or trapping that they would bring is left out.", "An electron that might trap itself beside it wasn't sought. Only the nearest neighbours are listed, so longer bonds may be left out. HSE06 often makes so wide a gap too narrow, by a few tenths of an eV or, in the widest, by over 2 eV, so levels may lie further from one edge or both than is given, and one just inside the true gap may be missed. The edges' error also passes into the formation energies of charged states, and of those with a shallow or localised carrier.", "The remaining notes are on the crystal's structure and ground state.", "The gap of an oxide of Zn, Cd, In or tetravalent Sn in r²SCAN is often half the real one."], "caution": "Some of these results are doubtful; see the notes after them.", "values": {"host_band_gap_eV": 2.74, "stable_charges": [0], "transition_levels": [], "formation_energy_with_fermi_level_at_valence_band_top_eV": {"0": 0.72}, "formation_energy_with_fermi_level_in_mid_gap_eV": 0.72, "growth_for_these_energies": {"favours_the_defect": "most", "chemical_potentials_from_elements_at_0_K_eV": {"Sm": -7.91, "In": -2.98}, "in_equilibrium_with": ["the phases into which the crystal would decompose, in its place", "solid In₂O₃ from the Materials Project", "solid ZnO from the Materials Project", "solid Sm₃Ga₅O₁₂ from the Materials Project"]}}, "structure": {"cell": {"a": 5.797, "b": 8.96, "c": 6.419}, "sites": [["Zn", "4c", 0, 0.3383, 0.25], ["In", "4a", 0, 0, 0], ["Ga", "4c", 0, 0.6536, 0.25], ["O", "8f", 0, 0.2367, 0.5119], ["O", "8g", 0.2389, 0.5086, 0.25]], "relaxed_in": "r²SCAN", "starting_structure": "a calculated one from the Alexandria database"}, "ground_state": {"method": "r²SCAN", "program": "our DFT code", "energy_above_hull_meV_per_atom": 62, "magnetic_order": "none"}, "notes_on_the_results": {"notes": ["Aligned by the mean electrostatic potential, HSE06's valence-band top lies 0.87 eV below r²SCAN's, and its conduction-band bottom 0.28 eV above r²SCAN's, whose gap is 1.59 eV with the supercell's settings. Unless it is said below, a deep level stays put while those edges move, so its depth changes by that edge's shift.", "The formation energies and levels are from single points in our DFT code with r²SCAN, at the same k-point, on the structures that VASP relaxed: the perfect cell's and the defect's at charges of +2 and 0, and also as the trapped hole distorts it. The elements' energies are our DFT code's too, as the chemical potentials are. The structures, the spins, the orbitals that decide which states count and the relaxation that follows a capture are VASP's. So are r²SCAN's own gap and band edges above, and the energy by which the perfect crystal traps a carrier, which therefore compares only roughly with the energies here. Our DFT code holds the 4f electrons of Sm in the core too, with an f projector that was set by agreement with VASP.", "At a charge of 0, it has 6 O at 2.27 to 2.34 Å, where In had 6 O at 2.12 to 2.21 Å. At a charge of +1 the defect has the localised hole. It is shared by two O, which close from 2.91 to 2.49 Å and hold 50% and 29% of its orbital.", "These energies put the crystal 62 meV per atom above its competing phases of other formulas, so it is taken as level with them, which narrows the chemical potentials' range or fixes them.", "The following capture's numbers are only for information, and aren't settled, since the energy of one of its two charges isn't. At a charge of +1 the defect can capture an electron from the conduction-band bottom, which frees 2.17 eV. The atoms then move, by 2.8 amu^½ Å in mass-weighted distance, and give 1.00 eV to phonons, so the emission peaks at 1.17 eV. Of that relaxation, 0.30 eV is the correction for the cell's size, mostly for the ions' polarisation beyond it. The motion and its forces are only those within the cell. By the forces that set off that motion, the phonons' mean energy is 47 meV, and so the Huang–Rhys factor is 22. That makes the band 0.51 eV wide at half its height in the cold, and 0.60 eV at 300 K. The two states' parabolas cross 0.34 eV up, which is the classical barrier to capture without light. Any error in HSE06's gap passes into these energies.", "A hole traps itself beside it by 0.59 eV, and in the perfect crystal by 0.54 eV, both by VASP, so the defect hardly binds it, and the energy and levels at a charge of +1 aren't counted.", "These numbers aren't settled, and are only for information. With the Fermi level at the valence-band top, the formation energy came out at 1.93 eV at a charge of +2 and 0.15 eV at +1. A localised carrier's energy is from an orbital of the distorted cell without it, and moves with its band edge from r²SCAN to HSE06. Counted from the valence-band top, the runs put the level (+1/0) at 0.57 eV.", "O₂ is taken as no richer than at 1000 K and 1 bar, and all else is at 0 K. No growth is in equilibrium with so unstable a crystal. Its own atoms' chemical potentials are on average 0.06 eV higher than those that are used, and one element's may be several times that, which would shift the formation energies, but not the levels.", "The remaining notes are on the crystal's structure and ground state.", "Another structure of this formula, one from the Materials Project in space group R3m, lies 40 meV per atom below the crystal."]}, "run_times": {"this_property": ["Our DFT code, r²SCAN single point, 2 runs: 9 s (14 atoms, 60 k-points) and 33 s (84 atoms, 1 k-point) on 4 vCPUs.", "Our DFT code, r²SCAN single point, 3 runs (84 atoms, 1 k-point): from 8 s to 9 s (charged cell) on 16 vCPUs (Intel Xeon), summing to 25 s.", "Our DFT code, HSE06 single point (14 atoms, 64 k-points): 37 s on 16 vCPUs (AMD EPYC).", "Our DFT code, r²SCAN single point with band energies, 2 runs (14 atoms, 180 k-points): 11 s (bands at 4 k-points) and 12 s (bands at 16 k-points) on 4 vCPUs.", "Our DFT code, r²SCAN DFPT Γ-point phonons, permittivity and Born charges with their ground state (14 atoms, 96 k-points, further k-points of its own for the field's response): 45 s on 16 vCPUs (AMD EPYC).", "pydefect, finite-size charge corrections, 19 runs: 3 to 9 s each on 4 vCPUs (AMD EPYC), summing to 84 s.", "Its runs, timed or not, include those on the perfect crystal, and any on an element, but not those behind its hull of competing phases."]}}